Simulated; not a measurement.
{"material": "amorphous Si₉₁Al₉ oxynitride with 81% N", "family": "silicate glasses and oxynitrides", "design": {"base": "Si", "second": "Al", "second_percent": 9, "third": null, "third_percent": 0, "fourth": null, "fourth_percent": 0, "nitrogen": 81}, "nominal_atomic_percent": {"Al": 3.76, "N": 47.13, "O": 11.06, "Si": 38.05}, "method": "The learned potential PET-MAD-S 1.6 cooled 6 melts of about 99 atoms (starting temperature 3700 to 4300 K) at 80 to 94 K/ps, with its pressure corrected to DFT's, to 45% of their starting temperature, and then to 300 K in a few ps. r²SCAN+rVV10 then relaxed each glass's atoms and volume at 0 K. Springs kept the hot anions from pairing. So fast a quench leaves more disorder than a real glass has, and the composition may really crystallise or unmix. VASP then calculated the cells in r²SCAN+rVV10 at one k-point, without spin. A cell counts as relaxed if no force is over 0.15 eV/Å. A learned potential proposes how the ions follow a strain or a field, and directions in which it slides are pinned. That can leave one cell's modulus a fifth too high. The moduli are Voigt's averages, an upper bound. Neighbours are counted within 1.32 times the cation's usual distance to its three nearest anions, and their means are over the cations. The mean bond length averages each kind of bond's median. The formation energy is from the elements' crystals and molecules, whose runs had their own cutoff and k-meshes, with no correction. The electrons' responses are plain r²SCAN's. The spectrum is of independent electrons on a finer mesh, with the empty bands raised by HSE06's shift. Tauc's line is fitted where α is 30,000 to 200,000 per cm, and no gap is given where it ends well below the cells' lowest transitions. The index is at 633 nm, from ε∞ in a finite field, with that spectrum's dispersion.", "check_against_measurements": {"summary": "Against measurements on dense films and bulk glasses of oxides and oxynitrides, this method's mean error, and its root-mean-square error in a change, were: density 1% low and 5% (45 cases); Young's modulus 18% low and 21% (29 cases); index 1% high and 3% (34 cases); dielectric constant κ 3% low and 37% (76 cases); Tauc gap 13% low and 23% (31 cases, and 1 with no value). Over amorphous materials of all sorts, they were 1% high and 2% for 50 bond lengths, and 1% high and 13% for 53 coordination numbers. No formation energy or thermal conductivity was compared.", "properties": {"density": {"bar": "met", "least_change_taken_as_resolved": "12%"}, "Young's modulus": {"bar": "missed, with an error in a change of 21% (23% among films), against a bar of 11% and 64% for predicting no change", "least_change_taken_as_resolved": "26%"}, "refractive index": {"bar": "missed, with an error in a change of 4.1% among films, against a bar of 3.5% and 19% for predicting no change", "least_change_taken_as_resolved": "7%"}, "dielectric constant κ": {"bar": "missed, with an error in a change of 37% (45% among films), against a bar of 15% and 90% for predicting no change", "least_change_taken_as_resolved": "57%"}, "Tauc gap": {"bar": "missed, with an error in a change of 23%, against a bar of 9% and 39% for predicting no change", "least_change_taken_as_resolved": "26%"}, "mean bond length": {"bar": "missed, with an error in a change of 2.7% among films, against a bar of 2% and 22% for predicting no change", "least_change_taken_as_resolved": "4%"}, "mean coordination number": {"bar": "missed, with an error in a change of 13% (15% among films), against a bar of 10% and 69% for predicting no change", "least_change_taken_as_resolved": "17%"}}}, "density_g_per_cm3": {"mean": 2.996, "standard_error": 0.019, "cells": 6}, "youngs_modulus_gpa": {"mean": 230.676, "standard_error": 5.321, "cells": 6}, "refractive_index": {"mean": 1.949, "standard_error": 0.01, "cells": 4}, "static_dielectric_constant": {"mean": 8.264, "standard_error": 0.308, "cells": 4}, "tauc_gap_ev": {"mean": 4.947, "standard_error": 0.113, "cells": 4}, "mean_coordination": {"mean": 4.052, "standard_error": 0.016, "cells": 6}, "mean_bond_length_angstrom": {"mean": 1.739, "standard_error": 0.002, "cells": 6}, "formation_energy_ev_per_atom": {"mean": -1.411, "standard_error": 0.006, "cells": 6}, "reuss_lower_bound_on_youngs_modulus_gpa": 221.738, "neighbours": {"Al": {"N": {"number": 3.348, "median_distance_angstrom": 1.877}, "O": {"number": 0.783, "median_distance_angstrom": 1.866}}, "N": {"Al": {"number": 0.276, "median_distance_angstrom": 1.877}, "Si": {"number": 2.789, "median_distance_angstrom": 1.738}}, "O": {"Al": {"number": 0.273, "median_distance_angstrom": 1.866}, "Si": {"number": 2.0, "median_distance_angstrom": 1.647}}, "Si": {"N": {"number": 3.458, "median_distance_angstrom": 1.738}, "O": {"number": 0.587, "median_distance_angstrom": 1.647}}}, "spectrum": {"note": "Near and below the gap it includes the defect states that so fast a quench leaves.", "photon_energy_ev": [3.9, 4.4, 4.9, 5.4, 5.9, 6.4, 6.9, 7.4, 7.9], "epsilon_2": [0.0, 0.017, 0.07, 0.125, 0.426, 0.805, 1.356, 1.99, 2.665]}, "notes_on_the_results": {"remarks": ["HSE06's highest filled and lowest empty levels at Γ, which may be a defect's, lie 4.28, 4.46, 4.75, 4.35 eV apart in the cells. It puts the six levels on each side of the gap 0.91 eV further apart, on average, than r²SCAN does.", "Tauc's line is fitted to the cells' mean r²SCAN spectrum of independent electrons, raised by that much, where α is 30,000 to 200,000 cm⁻¹. α first reaches 10,000 cm⁻¹ at 5.10 eV and 100,000 cm⁻¹ at 6.35 eV.", "The cells' own indices are 1.943, 1.965, 1.965, 1.924, and those cells' mean density is 2.984 g/cm³."]}, "run_times": ["melt and quench on the learned potential PET-MAD-S 1.6 (with VASP's single points, to correct its pressure), 6 runs (98 to 103 atoms): 5,552 to 8,098 s each on 4 vCPUs (AMD EPYC).", "r²SCAN+rVV10 relaxation in VASP, 6 runs (98 to 103 atoms): 167 to 418 s each on 16 vCPUs (AMD EPYC, Intel Xeon).", "r²SCAN response to a field in VASP, 4 runs (98 to 103 atoms): 414 to 1,037 s each on 16 vCPUs (AMD EPYC, Intel Xeon).", "r²SCAN+rVV10 force constants in VASP, 4 runs (98 to 103 atoms): 406 to 541 s each on 16 vCPUs (AMD EPYC, Intel Xeon).", "r²SCAN+rVV10 elastic constants in VASP, 6 runs (98 to 103 atoms): 556 to 787 s each on 16 vCPUs (AMD EPYC, Intel Xeon).", "HSE06 levels in VASP, 4 runs (98 to 103 atoms): 55 to 114 s each on 16 vCPUs (AMD EPYC, Intel Xeon).", "r²SCAN optical spectrum in VASP, 4 runs (98 to 103 atoms): 273 to 479 s each on 16 vCPUs (AMD EPYC, Intel Xeon)."]}